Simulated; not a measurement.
{"formula": "W", "space_group": "Im-3m", "property": "dilute substitutional solute", "of": {"solute": "Cu"}, "method": {"name": "r²SCAN supercell, relaxed in a fixed cell and corrected for its strain", "program": "dft", "known_error": "In pure non-magnetic metals, plain r²SCAN missed 22 measured heats of solution by 0.13 eV on average and up to 0.5, 32 changes of volume by 0.6 Å³ and up to 3.8, with transition metals' the worst, and 18 bindings with a vacancy by 0.07 eV and up to 0.2, and all three heats at saturation were 0.3 to 0.7 eV too high."}, "notes": ["One atom of Cu took the place of one of W in a supercell of 54 atoms that repeats every 9.5 Å, and the atoms were relaxed in the fixed cell.", "No site between the atoms was calculated. Each relaxation kept its starting symmetry, so a lower form with less would have been missed. Zero-point motion and the entropy of vibrations are left out.", "The values leave out spin–orbit coupling."], "structure": {"cell": {"a": 3.169}, "sites": [["W", "2a", 0, 0, 0]], "relaxed_in": "r²SCAN", "starting_structure": "a measured one from the Crystallography Open Database"}, "values": {"replaces": "W", "heat_of_solution_from_its_element_eV": 1.58, "heat_of_solution_at_saturation_eV": 1.58, "change_of_volume_Å3_per_solute_atom": -3.0, "strongest_binding_with_a_neighbouring_vacancy_eV": 0.27}, "ground_state": {"method": "r²SCAN", "program": "dft", "energy_above_hull_meV_per_atom": 0, "magnetic_order": "none"}, "notes_on_the_results": {"notes": ["Its heat of solution is 1.58 eV, counted from fcc Cu (space group Fm-3m). None of the compounds of Cu that were calculated would form first, so the heat at saturation is the same. The higher that is, the less dissolves.", "Relaxing moves the nearest atoms: 14 W by 0.01 Å inwards on average. By the cell's stress and the host's bulk modulus, each atom of Cu would shrink the crystal by 3.0 Å³, or 19% of a mean atom's volume. The Cu has next to no moment.", "Its binding energy with a vacancy of W at 2.74 Å is 0.27 eV, so they attract. There the Cu moves 0.18 Å towards the empty site. With other neighbours it is −0.25 eV for W at 3.17 Å. Each is counted from the solute and the vacancy in cells of their own, with every cell corrected for its strain."]}, "run_times": {"this_property": ["Choice of a supercell: 3 s on 16 vCPUs (Intel Xeon).", "r²SCAN single point, 3 runs (1 atom, 24×24×24 k-mesh): 5 s each on 4 vCPUs (AMD EPYC), summing to 15 s.", "r²SCAN single point, 10 runs: from 25 s (53 atoms, 3×3×3 k-mesh, spin-polarised) to 2.5 min (53 atoms, 256 k-points) on 16 vCPUs (AMD EPYC), summing to 12 min.", "r²SCAN relaxation in a fixed cell, 8 runs (3×3×3 k-mesh): from 15 s (54 atoms, 4 steps) to 41 s (53 atoms, 5 steps) on 16 vCPUs (AMD EPYC), summing to 3.5 min.", "Together these used 4.2 vCPU-hours.", "Its runs, timed or not, include those on the perfect crystal, but not any shared ones behind its elements' energies and its competing phases."]}}